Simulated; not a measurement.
{"formula": "Cs3CdCl5", "space_group": "I4/mcm", "property": "surface energy and band edges", "of": {"face": "(1 0 1)", "termination": "half a plane of Cl, with Cs at 1.22 Å beneath it as cut"}, "method": {"name": "r²SCAN+rVV10 on a slab, with HSE06 for the band edges that are marked so", "program": "dft", "known_error": "In our tests on ten faces, ionisation energies were on average 0.4 eV off in HSE06 and 0.8 in r²SCAN, and up to 1.1 and 1.7 too low (MgO), and seven faces' affinities 0.3 and 0.4 eV off on average, and up to 0.9 and 1.2; the surface energy is untested."}, "notes": ["The band edges are the crystal's own, and leave out the face's states in the gap.", "The cut leaves half of one plane on each side, and a face that ends in a whole plane can have very different values.", "The cut breaks 16.3 Cs–Cl (3.36 to 3.80 Å) bonds per nm², for the two new faces together.", "The slab is bare and stoichiometric. A learned potential (PET-OMat) chose its cut and starting positions, from which r²SCAN+rVV10 relaxed it, with its middle held. A reconstruction may have been missed.", "The remaining notes are on the crystal's structure and ground state.", "The gap of a halide in r²SCAN+rVV10 is typically 25 to 35% too narrow, by our tests."], "values": {"surface_energy_J_per_m2": 0.24, "ionisation_energy_eV": 6.7, "electron_affinity_eV": 2.57, "ionisation_energy_hse06_eV": 7.27, "electron_affinity_hse06_eV": 2.29, "gap_at_face_eV": 3.36, "filled_surface_states_above_valence_top_eV": 0.77, "tensile_surface_stress_averaged_over_directions_N_per_m": 0.1, "outer_atoms_move_out_from_slab_middle_A": {"Cl": {"least": -0.3, "greatest": -0.14}}}, "structure": {"cell": {"a": 9.035, "c": 15.183}, "sites": [["Cs", "4a", 0, 0, 0.25], ["Cs", "8h", 0.156, 0.656, 0], ["Cd", "4b", 0, 0.5, 0.25], ["Cl", "4c", 0, 0, 0], ["Cl", "16l", 0.1532, 0.6532, 0.3479]], "relaxed_in": "r²SCAN+rVV10", "starting_structure": "a calculated one from the Materials Cloud three-dimensional crystals database, as copied in the data set Massive Atomic Diversity", "slab": {"atoms": 108, "thickness_A": 23.3, "surface_cell": {"a": 9.92, "b": 16.18, "gamma": 96.0}}}, "ground_state": {"method": "r²SCAN+rVV10", "program": "dft", "energy_above_hull_meV_per_atom": 28, "magnetic_order": "none"}, "run_times": {"this_property": ["The learned potential PET-OMat, first guess at the structure, which DFT may not use (18 atoms): 15 s on 4 vCPUs (Intel Xeon).", "The learned potential PET-OMat, screening and relaxations of candidate slabs, 3 runs (at most 128 atoms): from 93 s (1 face) to 8.9 min (12 faces) on 16 vCPUs (AMD EPYC), summing to 14 min.", "r²SCAN+rVV10 relaxation in a fixed cell, 10 runs (cell with vacuum): from 18 s (36 atoms, 4 k-points, 4 steps) to 88 s (72 atoms, 2 k-points, 5 steps) on 16 vCPUs (AMD EPYC), summing to 9.3 min.", "r²SCAN+rVV10 single point, 17 runs: from 13 s (54 atoms, 2 k-points, cell with vacuum) to 2.0 min (108 atoms, 6 k-points, cell with vacuum) on 16 vCPUs (AMD EPYC), summing to 11 min.", "r²SCAN+rVV10 single point, 2 runs (18 atoms, 36 k-points): 21 to 22 s each on 4 vCPUs (Intel Xeon).", "r²SCAN+rVV10 single point with band energies, 5 runs (cell with vacuum): from 54 s (54 atoms, 9 k-points, bands at 10 k-points) to 4.7 min (108 atoms, 6 k-points, bands at 14 k-points) on 16 vCPUs (AMD EPYC), summing to 11 min.", "r²SCAN+rVV10 single point with band energies, 2 runs (18 atoms, bands at 1 k-point): 10 s (2×2×2 k-mesh) and 11 s (16 k-points) on 4 vCPUs (Intel Xeon).", "HSE06 single point with band energies (18 atoms, 2×2×2 k-mesh, bands at 1 k-point): 16 s on 16 vCPUs (AMD EPYC).", "HSE06 single point, 5 runs (cell with vacuum): from 53 s (54 atoms, 2 k-points) to 3.5 min (72 atoms, 2 k-points) on 16 vCPUs (AMD EPYC), summing to 8.0 min.", "Together these used 14 vCPU-hours.", "These runs were for 5 cuts of its faces together."]}}